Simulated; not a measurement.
{"formula": "NaEuCl4", "space_group": "P2/c", "property": "refractive index and optical absorption", "method": {"name": "r²SCAN+rVV10 by independent particles, moved to HSE06's gap, without excitons, local fields, phonons or spin–orbit coupling", "program": "dft", "known_error": "We have no test on magnets, and in our tests on 54 other crystals with direct gaps over 1.2 eV, it missed the refractive index measured below the gap by 3% on average."}, "notes": ["Spin–orbit coupling, which is left out, splits a partly filled f shell, and may change the gap and this spectrum markedly.", "The onsets share the error of HSE06's gap. We have no test on trivalent europium, whose empty 4f level may set the gap, and in our tests on three chalcogenides of divalent europium, whose gaps start from 4f levels, HSE06 was 1 to 1.5 eV narrower than the measured gap.", "Coordinates of k are in the reciprocal axes of the conventional cell.", "The remaining notes are on the crystal's structure and ground state.", "r²SCAN puts Eu's filled 4f levels too high, which narrows the gap of a compound of divalent Eu or closes it, and its volume can be 5% too small. It also binds trivalent Eu too weakly, by about 0.6 eV for each Eu atom beyond its usual error, in our test against measurement.", "Beside the open 4f shell of trivalent Ce, Eu or Yb, the gap in r²SCAN+rVV10 usually opens at the 4f levels, and was 4 to 8 times too narrow in our tests on five oxides.", "r²SCAN+rVV10 can choose the wrong magnetic order, or give one to a crystal that really has none."], "caution": "Some of these results are doubtful; see the notes after them.", "structure": {"cell": {"a": 6.414, "b": 7.399, "c": 6.859, "beta": 90.53}, "sites": [["Na", "2e", 0, 0.1554, 0.25], ["Eu", "2f", 0.5, 0.6714, 0.25], ["Cl", "4g", 0.2455, 0.1034, 0.5734], ["Cl", "4g", 0.2627, 0.406, 0.07]], "relaxed_in": "r²SCAN+rVV10", "starting_structure": "a guess, made by putting other elements into another crystal's structure, and relaxing or resizing it with learned potentials"}, "values": {"refractive_index_at_long_wavelengths": 1.82, "electronic_permittivity": 3.32, "refractive_index_at_589_nm": 2.33, "refractive_index_at_589_nm_by_polarisation": {"at 29° from c": 1.98, "at 29° from a": 2.46, "along b": 2.52}, "birefringence_at_long_wavelengths": 0.167, "birefringence_at_589_nm": 0.535, "abbe_number": null, "onset_of_direct_absorption_at_1_per_μm_eV": 2.07, "onset_above_band_gap_eV": 0.11, "onset_of_direct_absorption_at_10_per_μm_eV": 2.21, "direct_absorption_at_589_nm_per_μm": 2.8, "efficiency_of_an_ideal_solar_cell_0.5_μm_thick_by_direct_absorption_percent": 20.9}, "ground_state": {"method": "r²SCAN+rVV10", "program": "dft", "energy_above_hull_meV_per_atom": 77, "magnetic_order": "ferromagnetic", "kind_of_order_is_decided_in_this_method": false}, "notes_on_the_results": {"notes": ["Every transition is moved up by 1.77 eV, which makes the least direct gap 1.99 eV, as in HSE06. The band gap in HSE06 is 1.96 eV, and without phonons nothing is absorbed between the two.", "The transition across r²SCAN+rVV10's least direct gap, at a point near k = (0, 0.11, 0), is forbidden or nearly so: its Kane energy 2|p|²/m is under 0.01 eV. No transition at that point up to 3.0 eV higher has a mean Kane energy of 1 eV.", "Some polarisation reaches 1 per μm at 1.99 eV, and at 2.11 eV all of them do, a spread of 0.12 eV. The first polarisation lies at 18° from a and the last at 4° from c, 77° apart. In between, the strongest absorption falls back to 1.1 per μm, at 2.06 eV.", "Up to 9 eV, the mean ε₂, smoothed by 0.1 eV, has peaks of 2.3 at 2.4 eV, 1.1 at 3.3 eV and 0.61 at 4.4 eV.", "Light of 589 nm lies above the direct gap, so the index there is the real part of a complex one, which we haven't tested and which can change fast with the wavelength. The mean index doesn't rise from 656 nm to 486, where it is 2.03 and 1.67, so it has no Abbe number.", "Sunlight (AM1.5G) offers 15.5 mA/cm² above the band gap of 1.96 eV, of which a film 500 nm thick on a mirror, with no reflection at its front, absorbs 13.7. With only the radiative loss of a perfect absorber with that gap, a film's efficiency would be 20.9%. That is as uncertain as the absorption near the edge.", "The shift exceeds the gap that it corrects, so the strength of the absorption near the edge is uncertain. Where that absorption is strong, the index is uncertain too, even at long wavelengths. In a magnet one shift for all transitions is crude, and those within an ion's own shell, which colour many such crystals, are missing. r²SCAN+rVV10 misplaces the f levels of Eu, so the transitions from or to them are unreliable.", "The remaining notes are on the crystal's structure and ground state.", "Another structure of this formula, one from the Materials Project in space group P-1, lies 31 meV per atom below the crystal.", "Its Eu has a moment of about 6 μB, which marks it as trivalent, or nearly so. The real trivalent ion has no moment in its ground state, since its orbital moment, which is left out here, cancels its spin. r²SCAN+rVV10 also puts its one empty majority-spin 4f level at or just above the Fermi level, which closes any real gap or makes it far too narrow.", "The magnetic order is undecided, since the lowest states are too close to rank with confidence.", "The gap depends on the order: in r²SCAN+rVV10 and on the same k-points, another state, with opposed spins and no net moment, has a gap that is 0.17 eV wider."]}, "run_times": {"this_property": ["HSE06 single point with band energies (12 atoms, 24 k-points, bands at 6 k-points, spin-polarised): 15 s on 16 vCPUs (AMD EPYC).", "r²SCAN+rVV10 single point with independent-particle optics (12 atoms, 120 k-points, 60-point k-mesh for the optics, 143 bands, k·p interpolation between the k-points, spin-polarised): 64 s on 16 vCPUs (Intel Xeon).", "r²SCAN+rVV10 single point with independent-particle optics (12 atoms, 120 k-points, 1 k-point for the optics, 40 empty bands, spin-polarised): 85 s on 16 vCPUs (Intel Xeon).", "Together these used 44 vCPU-minutes."]}}